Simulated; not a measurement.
{"material": "amorphous SiO₂/largely crystalline HfO₂ with an oxide layer of 75% Tc and 25% Ba", "family": "dipole layers between amorphous silica and largely crystalline hafnia", "design": {"dopant": "Tc", "codopant": "Ba", "share": 25}, "added_cations_1e14_per_cm2": {"Ba": 1.81, "Tc": 5.44}, "method": "Learned potentials made this structure. NEP89 quenched the two films, and PET-MAD relaxed them, and then, with every mass set to 25 u, melted the middle of the stack at 5000 K, held it at 3200 K for 4.5 ps, cooled it to 1400 K in 9 ps and then to 100 K, and relaxed it. r²SCAN at 500 eV (PAW, Γ point, dipole correction) then relaxed it for up to 12 steps, towards 0.12 eV/Å. Atoms tagged 0 stayed where the potentials put them, and those tagged 2 moved as one body. The undoped stacks' and crystalline oxides' values were calculated beforehand in the DFT code, with the same PAW files. A threshold shift is the vacuum step of a blank, which is the same stack with a layer of HfO₂, less this stack's. In trials with Tc alone, no chain of bonds joined the silica to the hafnia in 8 of 11 cells. The shift of such a cell is that of two separate faces with the oxide between them, and not of a bonded gate stack.", "check_against_measurements": "This method missed its check: for six elements, differences between mean shifts were 0.32 V off, where 0.25 was allowed and predicting no change gives 0.44. That supports a large change's direction, and not its size. The other quantities are unchecked. No measured shift was compared for Ba. No measured shift was compared for Tc.", "limits": "There is no silicon channel, gate metal or fixed charge, and the layer was put at the interface by hand. The potentials have no explicit long-range electrostatics. PET-MAD's energies favour large dipoles more than r²SCAN's do, so it probably exaggerates differences between layers. The slab's free faces can set its gap. The melt's height is fixed by an assumed volume for each oxide, which the added thickness mostly repeats.", "note": "This is one small glass. Its step scatters from glass to glass by 0.6 to 1.2 V, depending on the layer, so only the mean of many is a prediction. A state's shares are as the DFT code divides it among the atoms, and another division would give other shares.", "zero_of_the_shifts": "The blank only adds HfO₂ to HfO₂, which should shift nothing, yet its vacuum step lies 0.26 ± 0.05 V from that of the stack with no layer, for an unknown cause. So the zero of these shifts is unsure by about that much, and those from the blank were mostly more negative than the measured ones.", "r2SCAN": {"vacuum_step_hafnia_less_silica_eV": -1.539, "slab_gap_eV": 0.562, "highest_filled_state_shares": {"Si": 0.0, "O": 0.94, "Hf": 0.05, "Tc": 0.01, "Ba": 0.0}, "lowest_empty_state_shares": {"Si": 0.0, "O": 0.48, "Hf": 0.02, "Tc": 0.49, "Ba": 0.0}, "threshold_shift_V": 0.03, "largest_force_left_eV_per_angstrom": 0.413, "dopants": {"Ba": {"effective_coordination_number": 6.58, "oxygen_bond_angstrom": 2.727, "share_of_its_oxygens_on_Si": 0.13, "share_of_its_oxygens_on_Hf": 0.53}, "Tc": {"effective_coordination_number": 4.04, "oxygen_bond_angstrom": 1.739, "share_of_its_oxygens_on_Si": 0.12, "share_of_its_oxygens_on_Hf": 0.38}}, "Si_O_Si_bridges": 46, "oxygens_on_one_Si": 4, "O_O_bonds": 0}, "structure_from_the_learned_potentials": {"cell_angstrom": [10.5, 10.5, 32.0], "elements": "Si O O O O O O Si O Si O O Si O Si Si O O O O O O O Si O Si Si Si O Si O O Si O Si O O O Si Si O O O O O O Si Si O O O O O O Si Si O O O O O Si Si O O O O Si O Si O Si O Hf Hf O Hf Hf Hf O O Hf Hf O O Hf Hf O Hf O O O O O O O Hf O Hf Hf O O O Hf O O O O O O Hf O O Hf O O O Hf O O O Hf O O O Hf O Hf O O O O O O O Hf Hf O Hf Hf O O O O O Tc O O O O O O O Tc O O O O Ba Tc O Ba Tc O O Tc O O O O Tc O O O O", "tags": "0001010101010001011001101010100111000001011010011110001100101100101111101222212122212212112121222111122122112211111112222221122111212121122121111111111111111111111111111111111", "positions_angstrom": [[4.192, 7.309, 6.378], [10.113, 2.678, 7.054], [5.676, 0.878, 5.256], [4.208, 4.837, 12.23], [7.445, 2.252, 6.761], [2.927, 9.824, 11.463], [2.158, 2.069, 6.532], [4.338, 9.036, 11.568], [2.629, 6.923, 6.15], [1.561, 2.432, 13.942], [1.363, 6.406, 8.478], [2.31, 6.357, 10.94], [7.486, 5.762, 8.712], [6.693, 7.176, 8.599], [5.198, 10.013, 6.075], [8.203, 0.332, 9.893], [8.448, 8.192, 6.511], [7.779, 5.472, 10.288], [8.95, 5.131, 12.657], [10.499, 6.681, 6.11], [5.989, 3.708, 5.388], [1.167, 1.152, 10.742], [0.413, 8.17, 10.082], [3.377, 1.341, 7.328], [7.308, 3.11, 19.006], [1.363, 6.176, 6.85], [9.965, 8.815, 11.254], [5.959, 2.256, 6.138], [5.28, 10.056, 12.371], [1.162, 3.162, 7.214], [6.44, 9.789, 7.096], [8.0, 0.253, 15.682], [1.023, 6.657, 10.008], [9.191, 10.222, 11.01], [8.837, 1.728, 7.358], [5.156, 6.067, 6.018], [8.263, 9.516, 8.914], [6.666, 4.734, 7.758], [5.213, 7.354, 9.216], [9.521, 3.998, 13.657], [4.788, 8.552, 5.472], [5.214, 2.27, 12.148], [4.775, 6.075, 10.079], [4.737, 2.256, 7.238], [6.837, 0.785, 10.629], [1.644, 3.34, 8.769], [6.424, 5.077, 6.164], [6.139, 0.915, 12.109], [4.187, 7.547, 12.253], [3.067, 3.019, 13.573], [0.172, 1.314, 19.95], [8.926, 6.031, 8.028], [8.643, 1.626, 8.966], [3.774, 10.405, 6.744], [3.917, 3.234, 12.205], [8.992, 5.968, 11.285], [4.245, 7.67, 7.975], [7.83, 5.786, 5.663], [5.046, 8.691, 10.137], [1.404, 4.589, 6.527], [0.548, 9.358, 12.327], [1.567, 0.074, 11.946], [8.938, 6.659, 6.518], [8.978, 0.225, 6.746], [10.386, 6.951, 16.723], [2.813, 1.052, 8.825], [10.383, 5.64, 10.54], [2.119, 2.13, 9.83], [1.635, 0.939, 13.297], [3.844, 6.181, 11.422], [8.959, 7.576, 11.648], [8.029, 9.513, 7.304], [0.67, 7.028, 22.963], [9.556, 1.479, 26.318], [4.308, 9.313, 25.217], [0.809, 7.874, 26.741], [6.057, 1.478, 26.318], [2.343, 0.456, 22.696], [9.556, 6.729, 26.317], [7.811, 6.667, 22.336], [2.558, 8.196, 24.924], [7.806, 9.316, 25.22], [2.557, 6.725, 26.314], [2.695, 4.966, 20.964], [0.804, 5.433, 26.683], [0.807, 4.062, 25.215], [9.591, 5.569, 22.574], [7.802, 5.435, 26.69], [0.691, 8.309, 21.407], [0.855, 9.531, 23.099], [7.808, 2.628, 26.744], [9.534, 4.127, 20.961], [6.057, 2.948, 24.928], [2.488, 0.601, 18.358], [7.808, 7.877, 26.744], [4.306, 7.874, 26.743], [7.805, 4.065, 25.218], [5.192, 0.157, 17.813], [5.93, 5.868, 22.541], [6.182, 0.241, 22.595], [4.489, 4.88, 19.106], [2.557, 2.946, 24.923], [4.305, 2.624, 26.742], [3.575, 6.702, 19.734], [7.802, 0.186, 26.692], [9.545, 0.226, 24.733], [6.034, 9.987, 20.692], [4.005, 9.322, 15.674], [0.809, 2.624, 26.742], [2.552, 0.221, 24.732], [2.481, 5.996, 22.774], [7.758, 9.576, 23.1], [8.286, 1.284, 20.237], [4.329, 3.489, 20.945], [9.618, 9.548, 21.048], [3.095, 1.796, 21.223], [5.691, 1.774, 15.319], [0.807, 9.312, 25.216], [9.556, 8.2, 24.929], [6.052, 0.225, 24.732], [0.804, 0.183, 26.685], [4.307, 4.063, 25.215], [2.554, 5.471, 24.731], [7.954, 1.609, 22.77], [1.916, 10.144, 20.819], [6.057, 6.726, 26.317], [6.051, 5.474, 24.731], [7.821, 3.112, 21.411], [4.279, 10.139, 23.03], [2.545, 7.559, 21.181], [4.307, 0.183, 26.688], [10.331, 6.534, 20.672], [6.058, 8.199, 24.929], [4.382, 4.16, 22.89], [9.544, 5.475, 24.732], [6.282, 1.025, 19.504], [9.52, 0.362, 22.626], [9.556, 2.95, 24.929], [2.557, 1.476, 26.315], [0.814, 4.862, 19.856], [4.306, 5.432, 26.687], [1.895, 3.058, 19.381], [7.888, 4.252, 23.084], [0.857, 4.519, 23.089], [10.336, 9.484, 18.549], [4.866, 9.094, 17.09], [5.292, 6.814, 20.761], [3.976, 8.094, 18.249], [4.269, 6.775, 23.167], [9.812, 4.822, 15.11], [10.365, 4.461, 17.966], [8.4, 2.917, 13.875], [0.652, 1.524, 22.65], [1.925, 1.27, 19.789], [1.858, 6.075, 18.747], [7.07, 5.774, 18.541], [7.724, 10.235, 18.454], [5.867, 1.956, 21.397], [3.503, 2.659, 16.644], [9.357, 0.347, 18.818], [3.064, 2.924, 10.864], [7.615, 7.92, 20.136], [6.151, 4.353, 18.519], [1.367, 2.456, 15.504], [6.231, 4.404, 20.956], [0.297, 5.349, 16.508], [7.2, 0.938, 13.287], [9.698, 1.374, 17.56], [0.437, 3.38, 13.182], [7.922, 2.805, 16.264], [7.401, 1.703, 15.072], [1.925, 5.236, 16.088], [5.803, 4.129, 16.887], [6.308, 8.3, 16.763], [4.876, 2.485, 19.117]]}, "structure_after_r2SCAN": {"cell_angstrom": [10.5, 10.5, 32.0], "elements": "Si O O O O O O Si O Si O O Si O Si Si O O O O O O O Si O Si Si Si O Si O O Si O Si O O O Si Si O O O O O O Si Si O O O O O O Si Si O O O O O Si Si O O O O Si O Si O Si O Hf Hf O Hf Hf Hf O O Hf Hf O O Hf Hf O Hf O O O O O O O Hf O Hf Hf O O O Hf O O O O O O Hf O O Hf O O O Hf O O O Hf O O O Hf O Hf O O O O O O O Hf Hf O Hf Hf O O O O O Tc O O O O O O O Tc O O O O Ba Tc O Ba Tc O O Tc O O O O Tc O O O O", "tags": "0001010101010001011001101010100111000001011010011110001100101100101111101222212122212212112121222111122122112211111112222221122111212121122121111111111111111111111111111111111", "positions_angstrom": [[4.192, 7.309, 6.378], [10.113, 2.678, 7.054], [5.676, 0.878, 5.256], [4.208, 4.857, 12.231], [7.445, 2.252, 6.761], [2.935, 9.851, 11.489], [2.158, 2.069, 6.532], [4.349, 9.062, 11.57], [2.629, 6.923, 6.15], [1.689, 2.488, 13.914], [1.363, 6.406, 8.478], [2.316, 6.388, 10.949], [7.486, 5.762, 8.712], [6.693, 7.176, 8.599], [5.198, 10.013, 6.075], [8.215, 0.328, 9.88], [8.448, 8.192, 6.511], [7.788, 5.485, 10.295], [9.015, 5.112, 12.646], [10.499, 6.681, 6.11], [5.989, 3.708, 5.388], [1.187, 1.189, 10.766], [0.432, 8.189, 10.095], [3.377, 1.341, 7.328], [7.644, 3.32, 18.907], [1.363, 6.176, 6.85], [9.979, 8.829, 11.264], [5.959, 2.256, 6.138], [5.291, 10.098, 12.364], [1.162, 3.162, 7.214], [6.44, 9.789, 7.096], [8.51, 0.193, 15.481], [1.032, 6.674, 10.004], [9.203, 10.229, 11.004], [8.837, 1.728, 7.358], [5.156, 6.067, 6.018], [8.263, 9.516, 8.914], [6.666, 4.734, 7.758], [5.213, 7.354, 9.216], [9.701, 3.985, 13.572], [4.788, 8.552, 5.472], [5.345, 2.324, 12.116], [4.776, 6.083, 10.088], [4.737, 2.256, 7.238], [6.826, 0.757, 10.574], [1.644, 3.34, 8.769], [6.424, 5.077, 6.164], [6.196, 0.919, 12.067], [4.197, 7.573, 12.265], [3.244, 2.935, 13.555], [0.56, 1.626, 19.764], [8.926, 6.031, 8.028], [8.643, 1.626, 8.966], [3.774, 10.405, 6.744], [4.016, 3.24, 12.155], [9.01, 5.973, 11.28], [4.245, 7.67, 7.975], [7.83, 5.786, 5.663], [5.042, 8.693, 10.142], [1.404, 4.589, 6.527], [0.552, 9.393, 12.342], [1.576, 0.108, 11.968], [8.938, 6.659, 6.518], [8.978, 0.225, 6.746], [10.607, 6.861, 16.607], [2.813, 1.052, 8.825], [10.397, 5.654, 10.529], [2.14, 2.14, 9.828], [1.646, 0.974, 13.326], [3.848, 6.209, 11.428], [8.986, 7.578, 11.664], [8.029, 9.513, 7.304], [0.958, 7.309, 22.833], [9.899, 1.728, 26.206], [4.652, 9.561, 25.105], [1.153, 8.122, 26.63], [6.4, 1.726, 26.207], [2.703, 0.714, 22.601], [9.899, 6.977, 26.205], [8.124, 6.909, 22.23], [2.901, 8.444, 24.813], [8.149, 9.564, 25.108], [2.901, 6.974, 26.202], [3.032, 5.272, 20.892], [1.147, 5.681, 26.572], [1.15, 4.31, 25.104], [9.908, 5.814, 22.47], [8.145, 5.684, 26.578], [1.018, 8.552, 21.26], [1.216, 9.782, 22.946], [8.152, 2.876, 26.632], [9.849, 4.397, 20.829], [6.401, 3.196, 24.817], [2.771, 0.9, 18.198], [8.152, 8.125, 26.633], [4.65, 8.122, 26.631], [8.149, 4.314, 25.106], [5.476, 0.34, 17.84], [6.236, 6.097, 22.443], [6.531, 0.489, 22.476], [4.747, 5.104, 18.987], [2.901, 3.194, 24.811], [4.648, 2.873, 26.631], [3.913, 6.943, 19.617], [8.146, 0.435, 26.581], [9.888, 0.475, 24.621], [6.435, 10.22, 20.593], [3.885, 9.837, 15.772], [1.153, 2.872, 26.63], [2.896, 0.47, 24.62], [2.791, 6.299, 22.686], [8.134, 9.842, 22.975], [8.652, 1.503, 20.086], [4.612, 3.753, 20.828], [9.996, 9.902, 20.847], [3.492, 2.019, 21.152], [6.008, 1.445, 15.344], [1.151, 9.56, 25.104], [9.899, 8.449, 24.817], [6.396, 0.474, 24.621], [1.147, 0.432, 26.574], [4.65, 4.312, 25.104], [2.897, 5.72, 24.619], [8.309, 1.874, 22.624], [2.322, 10.458, 20.65], [6.401, 6.974, 26.206], [6.394, 5.723, 24.619], [8.137, 3.383, 21.272], [4.626, 10.384, 22.914], [2.865, 7.861, 21.048], [4.651, 0.431, 26.576], [10.637, 6.795, 20.549], [6.402, 8.447, 24.817], [4.739, 4.403, 22.772], [9.888, 5.724, 24.62], [6.654, 1.257, 19.399], [9.86, 0.638, 22.533], [9.9, 3.198, 24.817], [2.901, 1.725, 26.204], [1.158, 5.128, 19.771], [4.65, 5.68, 26.575], [2.433, 3.318, 19.361], [8.217, 4.495, 22.956], [1.195, 4.8, 22.953], [10.735, 9.648, 18.481], [5.037, 9.426, 16.908], [5.599, 7.044, 20.661], [4.414, 8.242, 18.059], [4.598, 7.034, 23.067], [9.97, 4.763, 15.057], [10.839, 4.456, 17.9], [8.714, 2.77, 13.764], [1.011, 1.775, 22.519], [2.272, 1.545, 19.672], [2.162, 6.344, 18.674], [7.259, 5.965, 18.427], [8.042, 10.3, 18.356], [6.22, 2.184, 21.255], [3.869, 2.674, 16.364], [9.642, 0.426, 18.769], [3.139, 2.903, 10.842], [7.91, 8.073, 20.026], [6.399, 4.496, 18.396], [1.531, 2.639, 15.479], [6.528, 4.638, 20.822], [0.583, 5.288, 16.36], [7.333, 0.909, 13.175], [9.96, 1.49, 17.534], [0.666, 3.491, 13.091], [8.148, 2.722, 16.144], [7.711, 1.574, 14.967], [2.186, 5.322, 15.864], [6.072, 4.25, 16.756], [6.362, 8.751, 16.169], [5.252, 2.756, 18.983]]}, "run_times": ["melt and quench of 2 cells with the learned potential PET-MAD, 64 runs (175 atoms): 2,248 to 10,662 s each on 4 vCPUs (AMD EPYC, Intel Xeon).", "r²SCAN relaxation, 127 runs (175 atoms): 218 to 2,602 s each on 16 vCPUs (AMD EPYC, Intel Xeon).", "HSE06 single point, 2 runs (175 atoms): 895 to 1,028 s each on 16 vCPUs (AMD EPYC)."]}